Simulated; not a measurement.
{"material": "amorphous Nb₅₈Si₃₅Ti₇ oxide", "nominal_atomic_percent": {"Nb": 17.63, "O": 69.6, "Si": 10.64, "Ti": 2.13}, "how_its_cells_were_made": "The learned potential PET-MAD-S 1.6 cooled 6 melts of about 102 atoms (starting temperature 3900 to 4500 K) at 85 to 99 K/ps, with its pressure corrected to DFT's, to 45% of their starting temperature, and then to 300 K in a few ps. VASP, in r²SCAN+rVV10 without spin, then relaxed each glass's atoms and volume at 0 K. Springs kept the hot anions from pairing. So fast a quench leaves more disorder than a real glass has, and the composition may really crystallise or unmix.", "cell": "Number 3 of 6. One cell's values scatter about the glass's.", "atoms_in_the_cell": {"Nb": 18, "O": 71, "Si": 11, "Ti": 2}, "structure": {"method": "A learned potential's quench, last relaxed in r²SCAN+rVV10 by our DFT code.", "cubic_cell_side_angstrom": 11.687, "positions_angstrom": {"Nb": [[3.88, 8.72, 8.99], [5.81, 7.9, 0.2], [1.35, 10.87, 8.38], [11.05, 7.39, 1.11], [2.98, 8.54, 5.51], [9.72, 3.38, 4.04], [2.12, 0.37, 5.59], [7.92, 5.8, 2.03], [0.36, 6.04, 5.71], [7.53, 8.42, 9.04], [1.17, 4.82, 11.64], [5.5, 10.87, 4.94], [11.01, 8.07, 9.51], [11.29, 4.75, 8.87], [9.22, 2.89, 11.58], [1.62, 9.79, 0.06], [4.39, 9.9, 2.36], [8.84, 6.3, 7.06]], "O": [[0.47, 10.31, 1.58], [6.57, 6.26, 0.79], [3.18, 7.85, 7.59], [9.42, 9.01, 9.27], [8.34, 3.26, 5.39], [10.28, 6.57, 8.5], [9.38, 1.11, 0.5], [10.83, 1.33, 6.1], [3.08, 9.14, 3.74], [1.08, 4.05, 9.94], [9.37, 10.86, 6.57], [11.68, 6.19, 10.42], [6.63, 0.77, 4.68], [4.51, 11.52, 3.14], [7.39, 8.47, 10.9], [7.85, 2.58, 10.3], [0.06, 3.17, 7.81], [10.58, 8.09, 2.8], [2.56, 8.66, 10.47], [1.7, 5.03, 4.8], [8.88, 9.87, 1.9], [8.4, 8.35, 6.95], [4.87, 7.55, 10.39], [7.17, 0.3, 2.16], [9.34, 4.97, 3.32], [11.08, 3.88, 5.42], [3.28, 10.43, 8.7], [1.22, 10.98, 10.33], [2.45, 6.28, 2.74], [5.76, 9.61, 1.01], [1.49, 7.99, 1.13], [8.4, 4.09, 1.01], [5.79, 9.48, 3.73], [1.71, 3.55, 1.28], [10.15, 6.47, 5.7], [7.62, 6.64, 8.7], [1.33, 11.59, 3.9], [6.99, 3.35, 7.68], [6.93, 10.27, 6.05], [11.29, 8.69, 11.33], [8.96, 9.32, 4.53], [11.17, 3.2, 0.35], [1.85, 0.74, 7.56], [1.09, 7.67, 5.48], [11.2, 11.45, 8.24], [3.11, 10.42, 0.93], [4.42, 9.57, 6.02], [8.03, 7.49, 2.89], [9.38, 6.7, 0.8], [6.62, 5.06, 3.2], [11.23, 2.92, 2.95], [10.49, 0.08, 3.03], [5.85, 9.11, 8.6], [7.38, 5.53, 6.19], [0.52, 8.91, 8.47], [3.67, 6.78, 5.02], [8.59, 1.97, 3.18], [0.71, 5.66, 7.45], [5.92, 2.61, 2.92], [5.73, 3.69, 5.34], [4.16, 7.76, 1.44], [1.79, 10.25, 6.34], [4.04, 4.46, 3.59], [9.11, 1.41, 8.07], [2.7, 5.89, 0.13], [1.49, 2.22, 5.56], [0.13, 5.72, 1.34], [9.4, 4.52, 7.66], [9.94, 3.76, 9.91], [3.92, 0.38, 5.53], [0.81, 1.11, 1.6]], "Si": [[0.11, 2.65, 6.28], [5.55, 3.96, 3.75], [0.39, 2.64, 1.61], [10.11, 0.41, 7.26], [7.0, 1.45, 3.28], [2.75, 6.99, 1.35], [8.43, 9.7, 6.0], [0.36, 11.57, 2.58], [3.03, 5.62, 4.07], [9.08, 8.74, 3.04], [7.08, 3.91, 6.17]], "Ti": [[8.99, 0.04, 1.96], [8.5, 3.0, 8.64]]}}, "density": {"method": "The volume that VASP's r²SCAN+rVV10 gave after the learned potential's quench.", "known_error": "It was 4% from the measured density (root mean square) in 45 oxide glasses and dense films.", "g_per_cm3": 3.34}, "thermal_conductivity": {"method": "Calculated by the harmonic theory of Allen and Feldman, in r²SCAN+rVV10 without spin, by our plane-wave PAW DFT code. That relaxed the cell's atoms again at its volume, to 0.003 eV/Å, and found its force constants by perturbation theory, at 500 eV and Γ. They were interpolated to 4×4×4 wavevectors, with the long-ranged forces of the Born charges. A mode's diffusivity sums its couplings to the others by the heat flux, and we gave that sum's delta function a Gaussian's standard deviation of 1.2 meV, which is four spacings of the lower half of the modes. The modes have Bose–Einstein statistics, and the structure is frozen at every temperature. Anharmonicity, the long free paths of sound waves, any electrons' heat and a film's interfaces are left out.", "known_error": "It usually reads low, and it failed its check on films. For about 55 bulk oxide glasses at room temperature, it gave a median 0.8 of the measured value, and 0.65 to 1.1 for eight in ten. About a quarter of those were measured as diffusivities, which we multiplied by our own heat capacities. For 19 oxide and nitride films the median was 0.8 too, but that range was 0.5 to 1.6, and it predicted the changes between one laboratory's films no better than assuming none. In–Zn and In–Ga–Zn oxides read 0.45 to 0.75, and no oxide of Hf or Zr could be checked. Other temperatures are nearly unchecked, and the cold values can be much lower still, as Si₃N₄'s was at 100 K.", "cautions": ["Some of these results are doubtful; see the notes after them."], "at_300_k_w_per_m_k": 0.631, "along_x_y_and_z_at_300_k_w_per_m_k": [0.566, 0.64, 0.688], "by_temperature_w_per_m_k": {"100 K": 0.327, "150 K": 0.441, "200 K": 0.523, "250 K": 0.585, "300 K": 0.631, "400 K": 0.694, "500 K": 0.733, "600 K": 0.758}, "notes_on_the_results": {"cautions": ["In this cell, some interpolated modes away from Γ are imaginary, and are left out."]}}, "dielectric_response": {"method": "Perturbation theory in r²SCAN+rVV10 by our DFT code, on a shifted 2×2×2 mesh, with the ions' part from the harmonic modes at Γ. One soft mode can dominate that part in a cell.", "known_error": "These weren't themselves checked against measurements. In 356 oxide cells both constants were a median 2% above those of a method in VASP, whose static constant erred by about 25% against measured oxides. That one was 1.6 to 1.8 times too high for five of nine films with much La or Zr, and only 0.4 to 0.6 of the four highest measured constants, those of Nb₂O₅, SrTa₂O₆, LaLuO₃ and a bismuth borate.", "electronic_dielectric_constant": 3.39, "static_dielectric_constant": 13.0, "mean_born_charges_e": {"Nb": 5.64, "O": -2.15, "Si": 3.86, "Ti": 4.3}}, "run_times": ["r²SCAN+rVV10 relaxation, perturbation theory with a field and Allen–Feldman sums in our DFT code (102 atoms): 1,098 s on 16 vCPUs (AMD EPYC)."]}